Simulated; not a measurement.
{"formula": "Rb2RuOs3O12", "space_group": "R-3m", "property": "relaxed structure and formation energy", "method": {"name": "r²SCAN", "program": "dft", "known_error": "On oxides and halides in our tests, it missed measured formation enthalpies by 0.07 eV per atom and volumes by 1% on average. Its competing phases and elements may have used any of our builds. Put on one zero, their energies agreed within 0.13 meV per atom in nine of ten, but about one magnetic run in fifty ended in another state."}, "notes": ["A learned potential took the relaxation's first steps, and DFT finished it. No distortion of lower symmetry was looked for, except any that an order of spins or orbitals brings, so the crystal may be unstable against one.", "The values with spin–orbit coupling rest on a further run, with no atom moved and the spins started along c. All the others leave it out.", "The hull is built from a list of measured and predicted phases of these elements, in the same method. Most of those were relaxed by a learned potential and then loosely by DFT, which in a few left the potential's cell as it was.", "In our tests the cohesive energies of 22 transition metals missed by 0.4 eV per atom on average, and a compound carries its elements' errors in proportion.", "The states at the Fermi level are averaged over about 0.1 eV.", "A label such as O1 counts that element's sites, in the structure's order.", "The formation energy is relative to bcc Rb, hcp Ru, hcp Os and O₂ molecules.", "Our list of phases has no other structure of this formula, so none was compared.", "Without a U, r²SCAN can turn an insulating oxide or halide with moments into a metal.", "The magnetic orders were compared without spin–orbit coupling, which is strong on Ru and Os, and can change which is lowest.", "r²SCAN can give a metal moments that are too large, or that the real one lacks, and can choose the wrong order."], "caution": "Some of these results are doubtful; see the notes after them.", "structure": {"cell": {"a": 7.167, "c": 17.404}, "sites": [["Rb", "6c", 0, 0, 0.3753], ["Ru", "3a", 0, 0, 0], ["Os", "9d", 0.5, 0, 0.5], ["O", "18h", 0.1276, 0.8724, 0.1883], ["O", "18h", 0.1289, 0.8711, 0.9373]], "relaxed_in": "r²SCAN", "before_relaxation": {"source": "a calculated one from the Alexandria database", "space_group": "R-3m", "cell": {"a": 7.258, "c": 17.661}, "sites": [["Rb", "6c", 0, 0, 0.3745], ["Ru", "3a", 0, 0, 0], ["Os", "9d", 0.5, 0, 0.5], ["O", "18h", 0.1272, 0.8728, 0.1894], ["O", "18h", 0.1276, 0.8724, 0.936]]}}, "values": {"formation_energy_eV_per_atom": -1.325, "energy_above_hull_meV_per_atom": 9, "cohesive_energy_eV_per_atom": 5.0, "band_gap_eV": 0.0, "states_at_fermi_level_per_eV_per_atom": 0.27, "unenhanced_sommerfeld_coefficient_mJ_per_K2_per_mol_of_atoms": 0.63, "density_g_per_cm3": 6.66, "volume_Å3_per_atom": 14.34, "magnetic_order": "antiferromagnetic", "kind_of_order_is_decided_in_this_method": false, "net_moment_μB_per_formula_unit": 0.0, "formation_energy_with_spin_orbit_eV_per_atom": -1.332, "band_gap_with_spin_orbit_eV": 0.0, "states_at_fermi_level_with_spin_orbit_per_eV_per_atom": 0.31, "dimensions_of_bonding": 3, "is_polar": false, "nearest_neighbours_Å": {"Os–O": 1.87, "Ru–O": 1.94, "Rb–O": 3.12}, "neighbours": {"Rb": "18 O (6 at 3.12 and 12 at 3.61 to 3.63 Å)", "Ru": "6 O at 1.94 Å [RuO₆ octahedron]", "Os": "6 O (2 at 1.87 and 4 at 1.91 Å) [OsO₆ octahedron]", "O1": "2 Os at 1.91 Å (139° apart) and 3 Rb (1 at 3.12, 1 at 3.61 and 1 at 3.62 Å)", "O2": "1 Os at 1.87 Å, 1 Ru at 1.94 Å (Os–O–Ru 139°) and 3 Rb (1 at 3.12 and 2 at 3.63 Å)"}, "shortest_distances_of_other_pairs_Å": {"Ru–Os": 3.56, "Os–Os": 3.58}, "lowest_mixture_of_other_formulas": [{"formula": "RbOs2O6", "space_group": "Fd-3m", "share_of_atoms": 0.5, "formation_energy_eV_per_atom": -1.338, "structure_is_from": "the Materials Project"}, {"formula": "RbOsO4", "space_group": "I4_1/a", "share_of_atoms": 0.333, "formation_energy_eV_per_atom": -1.397, "structure_is_by_analogy": true}, {"formula": "RuO2", "space_group": "P4_2/mnm", "share_of_atoms": 0.167, "formation_energy_eV_per_atom": -1.193, "structure_is_from": "the Materials Project"}], "energy_above_that_mixture_meV_per_atom": 9}, "notes_on_the_results": {"notes": ["Through its 6 O, Ru shares corners with 6 Os. Through its 6 O, Os shares corners with 2 Ru and 4 Os (Os–O–Os 139°). That count leaves out Rb.", "The magnetic order is undecided, since the lowest states are too close to rank with confidence.", "In its magnetic order, a distortion shifts atoms by up to 0.09 Å, which is averaged out in the structure that is given. Before that averaging, Ru has 6 O (2 at 1.90, 2 at 1.93 and 2 at 1.98 Å); Os has 6 O at 1.87 to 1.93 Å."]}, "run_times": {"relaxation_and_ground_state": ["The learned potential PET-MAD, first guess at the structure, which DFT may not use (18 atoms): 16 s on 4 vCPUs (AMD EPYC).", "r²SCAN single point (18 atoms, 50 k-points, spin-polarised): 3.7 min on 4 vCPUs (Intel Xeon).", "r²SCAN relaxation, 5 runs (spin-polarised): from 14 s (18 atoms, 196 k-points, 5 steps) to 2.4 min (36 atoms, 81 k-points, 7 steps) on 16 vCPUs, summing to 6.6 min.", "r²SCAN single point, 4 runs (18 atoms, light settings): from 15 s (5×5×5 k-mesh) to 28 s (5×5×5 k-mesh, spin-polarised) on 4 vCPUs (Intel Xeon), summing to 91 s.", "r²SCAN single point, 15 runs (spin-polarised): from 12 s (18 atoms, 5×5×5 k-mesh, light settings) to 3.2 min (36 atoms, 256 k-points) on 16 vCPUs, summing to 14 min.", "r²SCAN single point with band energies (36 atoms, 256 k-points, bands at 160 k-points, spin-polarised): 6.2 min on 16 vCPUs (Intel Xeon).", "r²SCAN single point with density of states (36 atoms, 32 k-points, 256-point k-mesh for the density of states, spin-polarised): 55 s on 16 vCPUs (AMD EPYC).", "r²SCAN+SOC single point with density of states (36 atoms, 32 k-points, 256-point k-mesh for the density of states): 6.0 min on 16 vCPUs (Intel Xeon).", "Together these used 9.4 vCPU-hours."]}}